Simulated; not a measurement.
{"formula": "Nb6WMn", "space_group": "I4/mmm", "property": "orbital make-up of the electronic states", "method": {"name": "r²SCAN, with Löwdin's projections of the states", "program": "our DFT code", "known_error": "In our tests on 61 crystals, our DFT code and VASP agreed within 0.05 eV on a centre and 1 point on a share nine times in ten, but another choice of orbitals often changes a share by 10 to 60% of itself, and typically moves a centre by 0.1 eV, or by 0.3 for an early metal's d and 0.7 for a metal's p."}, "notes": ["Our DFT code projects the states on free atoms' orbitals, made orthogonal by Löwdin's method, and our own script averages over energy, so counts and shares are approximate.", "A shell's centre is the mean energy of the middle 80% of its filled states, over all its element's atoms, and its marks are the means around their 10% and 90% points. Its count includes its share of the bonds, so a formally empty shell has one too.", "Energies are from the Fermi level, and states are counted down to −12 eV, or −17 for Nb 4d and W 5d. A shell may have gaps between its marks, so its centre is a mean and needn't be a level. Weight in a distant band can pull a mark far out, and the centre too.", "Densities of states are of both spins, and are converged to about 5%, except beside narrow peaks and in dips. Those at the Fermi level are averaged over about 0.1 eV, so beside a steep edge they take in its tail.", "The rest of the states lies in shells that aren't named, such as most elements' outer s, or in no orbital, as between the atoms. Most metals' empty p shells aren't projected on, so their neighbours' counts and shares take in part of that weight.", "These states are calculated without spin–orbit coupling, which would split W 5d.", "The remaining notes are on the crystal's structure and ground state.", "r²SCAN can give a metal moments that are too large, or that the real one lacks, and can choose the wrong order."], "structure": {"cell": {"a": 4.598, "c": 12.939}, "sites": [["Nb", "4e", 0, 0, 0.2513], ["Nb", "8g", 0, 0.5, 0.1221], ["W", "2a", 0, 0, 0], ["Mn", "2b", 0, 0, 0.5]], "relaxed_in": "r²SCAN", "starting_structure": "a calculated one from the Alexandria database"}, "values": {"filled_shells": {"Nb 4d": {"electrons_per_atom": 4.3, "centre_eV": -1.88, "lower_mark_eV": -3.7, "upper_mark_eV": -0.4}, "W 5d": {"electrons_per_atom": 5.0, "centre_eV": -2.0, "lower_mark_eV": -3.7, "upper_mark_eV": -0.5}, "Mn 3d": {"electrons_per_atom": 5.6, "centre_eV": -2.35, "lower_mark_eV": -3.6, "upper_mark_eV": -0.5}}, "states_at_the_fermi_level_per_eV_per_atom": 0.99, "mean_states_per_eV_per_atom_in_ranges_from_the_fermi_level": {"−1.5 to 0 eV": 1.3, "−0.3 to 0 eV": 1.16, "0 to 0.3 eV": 0.84, "0 to 1.5 eV": 0.7}, "shares_at_the_fermi_level_percent": {"Nb 4d": 63, "Mn 3d": 14, "W 5d": 8, "the rest": 15}, "states_at_the_fermi_level_per_eV_per_atom_of_its_element": {"Nb 4d": 0.83, "W 5d": 0.62, "Mn 3d": 1.1}}, "ground_state": {"method": "r²SCAN", "program": "our DFT code", "energy_above_hull_meV_per_atom": 53, "magnetic_order": "antiferromagnetic"}, "notes_on_the_results": {"notes": ["Within 1.5 eV of the Fermi level the density of states, per eV and atom and averaged over about 0.1 eV, is highest (1.49) at −0.80 eV. Within 1.5 eV of the Fermi level it is lowest (0.42) at +1.15 eV."]}, "run_times": {"this_property": ["Our DFT code, r²SCAN single point with density of states (16 atoms, 6×6×6 k-mesh, 1,440-point k-mesh for the density of states, spin-polarised): 75 s on 16 vCPUs (AMD EPYC)."]}}